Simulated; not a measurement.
{"formula": "Nb5Rh6Sn", "space_group": "Cmmm", "property": "orbital make-up of the electronic states", "method": {"name": "r²SCAN, with Löwdin's projections of the states", "program": "our DFT code", "known_error": "In our tests on 61 crystals, our DFT code and VASP agreed within 0.05 eV on a centre and 1 point on a share nine times in ten, but another choice of orbitals often changes a share by 10 to 60% of itself, and typically moves a centre by 0.1 eV, or by 0.3 for an early metal's d and 0.7 for a metal's p."}, "notes": ["Our DFT code projects the states on free atoms' orbitals, made orthogonal by Löwdin's method, and our own script averages over energy, so counts and shares are approximate.", "A shell's centre is the mean energy of the middle 80% of its filled states, over all its element's atoms, and its marks are the means around their 10% and 90% points. Its count includes its share of the bonds, so a formally empty shell has one too.", "Energies are from the Fermi level, and states are counted down to −12 eV, or −17 for Nb 4d, Sn 5s and Sn 5p. A shell may have gaps between its marks, so its centre is a mean and needn't be a level. Weight in a distant band can pull a mark far out, and the centre too.", "Densities of states are of both spins, and are converged to about 5%, except beside narrow peaks and in dips. Those at the Fermi level are averaged over about 0.1 eV, so beside a steep edge they take in its tail.", "The rest of the states lies in shells that aren't named, such as most elements' outer s, or in no orbital, as between the atoms. Most metals' empty p shells aren't projected on, so their neighbours' counts and shares take in part of that weight.", "These states are calculated without spin–orbit coupling, which would split Sn 5p."], "caution": "The crystal's structure or ground state is in some doubt; see the notes after the results.", "values": {"filled_shells": {"Nb 4d": {"electrons_per_atom": 4.1, "centre_eV": -2.56, "lower_mark_eV": -4.9, "upper_mark_eV": -0.4}, "Rh 4d": {"electrons_per_atom": 8.2, "centre_eV": -3.01, "lower_mark_eV": -4.7, "upper_mark_eV": -1.2}, "Sn 5s": {"electrons_per_atom": 1.3, "centre_eV": -8.57, "lower_mark_eV": -9.7, "upper_mark_eV": -2.2}, "Sn 5p": {"electrons_per_atom": 2.7, "centre_eV": -4.13, "lower_mark_eV": -5.9, "upper_mark_eV": -1.0}}, "states_at_the_fermi_level_per_eV_per_atom": 0.78, "mean_states_per_eV_per_atom_in_ranges_from_the_fermi_level": {"−1.5 to 0 eV": 0.9, "−0.3 to 0 eV": 0.78, "0 to 0.3 eV": 0.76, "0 to 1.5 eV": 0.77}, "shares_at_the_fermi_level_percent": {"Nb 4d": 59, "Rh 4d": 28, "Sn 5p": 2, "the rest": 10}, "states_at_the_fermi_level_per_eV_per_atom_of_its_element": {"Nb 4d": 1.11, "Rh 4d": 0.44, "Sn 5s": 0.044, "Sn 5p": 0.22}}, "structure": {"cell": {"a": 4.055, "b": 12.263, "c": 7.64}, "sites": [["Nb", "2a", 0, 0, 0], ["Nb", "4i", 0, 0.3314, 0], ["Nb", "4j", 0, 0.3311, 0.5], ["Rh", "4l", 0, 0.5, 0.2508], ["Rh", "8n", 0, 0.1684, 0.25], ["Sn", "2d", 0, 0, 0.5]], "relaxed_in": "r²SCAN", "starting_structure": "a calculated one from the Alexandria database"}, "ground_state": {"method": "r²SCAN", "program": "our DFT code", "energy_above_hull_meV_per_atom": 58, "magnetic_order": "antiferromagnetic", "kind_of_order_is_decided_in_this_method": false}, "notes_on_the_results": {"notes": ["Within 1.5 eV of the Fermi level the density of states, per eV and atom and averaged over about 0.1 eV, is highest (0.99) at the lower end of that range. Within 1.5 eV of the Fermi level it is lowest (0.62) at +0.35 eV.", "The remaining notes are on the crystal's structure and ground state.", "The magnetic order is undecided, since the lowest states are too close to rank with confidence. Only some starts reach its moments, and DFT often gives such a metal moments that the real one lacks, so this one's may not be real."]}, "run_times": {"this_property": ["Our DFT code, r²SCAN single point with density of states (24 atoms, 9×9×9 k-mesh, 17×17×17 k-mesh for the density of states, spin-polarised): 16 min on 16 vCPUs (AMD EPYC)."]}}